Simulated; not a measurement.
{"formula": "K3Nb8O21", "space_group": "P6_3/mcm", "property": "relaxed structure and formation energy", "method": {"name": "r²SCAN", "program": "dft", "known_error": "On oxides and halides in our tests, it missed measured formation enthalpies by 0.07 eV per atom and volumes by 1% on average. Its competing phases and elements may have used any of our builds. Put on one zero, their energies agreed within 0.13 meV per atom in nine of ten, but about one magnetic run in fifty ended in another state."}, "notes": ["The hull is built from a list of measured and predicted phases of these elements, in the same method. Most of those were relaxed by a learned potential and then loosely by DFT, which in a few left the potential's cell as it was.", "In our tests the cohesive energies of 22 transition metals missed by 0.4 eV per atom on average, and a compound carries its elements' errors in proportion.", "The states at the Fermi level are averaged over about 0.1 eV.", "A label such as Nb1 counts that element's sites, in the structure's order.", "The formation energy is relative to bcc K, bcc Nb and O₂ molecules.", "Our list of phases has no other structure of this formula, so none was compared."], "values": {"formation_energy_eV_per_atom": -2.843, "energy_above_hull_meV_per_atom": 0, "cohesive_energy_eV_per_atom": 6.39, "band_gap_eV": 0.0, "states_at_fermi_level_per_eV_per_atom": 0.18, "unenhanced_sommerfeld_coefficient_mJ_per_K2_per_mol_of_atoms": 0.42, "density_g_per_cm3": 4.52, "volume_Å3_per_atom": 13.72, "magnetic_order": "none", "dimensions_of_bonding": 3, "is_polar": false, "nearest_neighbours_Å": {"Nb–O": 1.91, "K–O": 2.83}, "neighbours": {"K": "12 O at 2.83 to 3.22 Å [1 more O at 3.59 Å]", "Nb1": "6 O at 1.99 Å [NbO₆ octahedron, angles 84 to 97°]", "Nb2": "6 O at 1.91 to 2.12 Å [NbO₆ octahedron, uneven bonds, angles 75 to 99°]", "O1": "2 Nb at 1.92 Å (155° apart) and 2 K at 3.22 Å", "O2": "3 Nb (1 at 2.06 and 2 at 2.12 Å) and 1 K at 2.83 Å", "O3": "2 Nb at 1.91 and 1.99 Å (143° apart) and 2 K at 2.92 and 3.20 Å"}, "shortest_distances_of_other_pairs_Å": {"Nb–Nb": 3.23, "K–Nb": 3.69}, "lowest_mixture_of_other_formulas": [{"formula": "KNb5O13", "space_group": "Pbcm", "share_of_atoms": 0.594, "formation_energy_eV_per_atom": -2.877, "structure_is_from": "the Materials Project"}, {"formula": "KNbO3", "space_group": "R3m", "share_of_atoms": 0.312, "formation_energy_eV_per_atom": -2.777, "structure_is_from": "the Materials Project"}, {"formula": "NbO2", "space_group": "I4_1/a", "share_of_atoms": 0.094, "formation_energy_eV_per_atom": -2.793, "structure_is_from": "the Materials Project"}], "energy_above_that_mixture_meV_per_atom": -5}, "measured": ["Measured at an unlisted temperature: a = 9.153 Å and c = 12.066 Å (Groult et al., Journal of Solid State Chemistry, 1976; COD 1001027). The relaxed volume is 0.3% larger. In the measured cell, the relaxed fractional coordinates put every atom within 0.21 Å of its measured place.", "Measured: volume 13.68 Å³/atom (diffraction).", "Measured: volume 13.67 Å³/atom (diffraction)."], "structure": {"cell": {"a": 9.182, "c": 12.028}, "sites": [["K", "6g", 0.405, 0, 0.25], ["Nb", "4d", "1/3", "2/3", 0], ["Nb", "12k", 0.249, 0, 0.5946], ["O", "6g", 0.7964, 0, 0.25], ["O", "12k", 0.201, 0, 0.0731], ["O", "24l", 0.1676, 0.4811, 0.5955]], "relaxed_in": "r²SCAN", "before_relaxation": {"source": "a measured one from the Crystallography Open Database", "space_group": "P6_3/mcm", "cell": {"a": 9.153, "c": 12.066}, "sites": [["K", "6g", 0.402, 0, 0.25], ["Nb", "4d", "1/3", "2/3", 0], ["Nb", "12k", 0.248, 0, 0.599], ["O", "6g", 0.774, 0, 0.25], ["O", "12k", 0.208, 0, 0.083], ["O", "24l", 0.177, 0.494, 0.602]]}}, "notes_on_the_results": {"notes": ["DFT reaches this structure both by itself and after a learned potential has taken the relaxation's first steps. No distortion of lower symmetry was looked for, except any that an order of spins or orbitals brings, so the crystal may be unstable against one.", "Through its 6 O, Nb1 shares corners with 6 Nb (Nb–O–Nb 143°). Through its 6 O, Nb2 shares edges with 2 Nb, and corners with 5 Nb (Nb–O–Nb 139 to 155°). That count leaves out K.", "The relaxed crystal is itself among the listed phases, one from the Materials Project, and the Materials Project or the COD lists a sample in its space group.", "No lower state came from starting with parallel or opposed spins.", "Its Fermi level lies about 0.7 eV above a gap of about 2.4 eV, with 2 electrons between them for every 64 atoms."]}, "run_times": {"relaxation_and_ground_state": ["The learned potential PET-MAD, first guess at the structure, which DFT may not use (64 atoms): 18 s on 4 vCPUs (AMD EPYC).", "r²SCAN single point, 11 runs (64 atoms): from 33 s (48 k-points, light settings) to 5.5 min (144 k-points) on 4 vCPUs, summing to 19 min.", "r²SCAN single point, 2 runs (spin-polarised, light settings): 67 s (64 atoms, 48 k-points) and 96 s (128 atoms, 24 k-points) on 16 vCPUs.", "r²SCAN relaxation, 2 runs (64 atoms, 7 steps): 41 s (3×3×3 k-mesh) and 59 s (4×4×4 k-mesh) on 4 vCPUs (AMD EPYC 9R45).", "r²SCAN single point with band energies (64 atoms, 100 k-points, bands at 52 k-points): 52 s on 16 vCPUs (AMD EPYC).", "Together these used 2.4 vCPU-hours."]}}